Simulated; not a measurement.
{"formula": "RbNH2SO3", "space_group": "Pbca", "property": "spin–orbit splittings at the band edges", "method": {"name": "r²SCAN with spin–orbit coupling", "program": "dft", "known_error": "In our tests on 11 semiconductors with no atom heavier than tellurium, r²SCAN's split-off energies were typically 5% under the measured ones (in Carrier and Wei, arXiv:cond-mat/0403409), while its gaps are usually too narrow, and its spin splittings have had only one test against measurement (Sakano et al., arXiv:1205.3005)."}, "notes": ["The bands, and so the gap, were made self-consistent with spin–orbit coupling, with no atom moved.", "The crystal has an inversion, which with time reversal keeps every level twofold, so no band's spins are split.", "Coordinates of k are in the reciprocal axes of the conventional cell.", "The remaining notes are on the crystal's structure and ground state.", "The gap in r²SCAN is typically 20 to 30% too narrow, by our tests."], "structure": {"cell": {"a": 7.396, "b": 7.793, "c": 14.524}, "sites": [["Rb", "8c", 0.1294, 0.1433, 0.0831], ["N", "8c", -0.0003, 0.5083, 0.826], ["H", "8c", 0.0821, 0.5336, 0.226], ["H", "8c", 0.0835, 0.6034, 0.8024], ["S", "8c", 0.1243, 0.1552, 0.3624], ["O", "8c", 0.0067, 0.7117, 0.6145], ["O", "8c", 0.225, 0.0912, 0.4416], ["O", "8c", 0.2461, 0.207, 0.2869]], "relaxed_in": "r²SCAN", "starting_structure": "a measured one from the Crystallography Open Database"}, "values": {"r²SCAN_gap_without_the_coupling_eV": 6.08, "r²SCAN_gap_with_the_coupling_eV": 6.08, "valence_top_at": "near k = (0.42, 0, 0)", "conduction_bottom_at": "Γ", "valence_spin_splitting_meV": 0, "valence_spin_splitting_coefficient_α_eV_Å": 0, "conduction_spin_splitting_meV": 0, "conduction_spin_splitting_coefficient_α_eV_Å": 0}, "ground_state": {"method": "r²SCAN", "program": "dft", "energy_above_hull_meV_per_atom": 64, "magnetic_order": "none"}, "notes_on_the_results": {"notes": ["Without the coupling, neither edge is a threefold level that lies clear of the other bands, so no split-off energy is given."]}, "run_times": {"this_property": ["r²SCAN+SOC single point with band energies (64 atoms, 18 k-points, with a search for the band edges over many further k-points): 49 s on 16 vCPUs (AMD EPYC)."]}}